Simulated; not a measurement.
{"formula": "MgHfNi2Bi2", "space_group": "I-42d", "property": "elastic stiffness", "method": {"name": "r²SCAN, from the stresses under strains of about 1% with the atoms relaxed, at 0 K", "program": "dft", "known_error": "In our tests of r²SCAN on semiconductors and insulators without moments, the bulk modulus was typically 6% from the measured one (167 crystals), and the shear modulus 4%, mostly too high (57). The strained cells have tetrahedra with Blöchl's correction."}, "notes": ["The constants are the independent ones, in Voigt's notation, with x along a and y in the plane of a and b.", "The first three moduli are a polycrystal's, as Hill's means of Reuss's and Voigt's bounds, and they give the sound speeds and the Debye temperature. The hydrostatic bulk modulus is a single crystal's, in the limit of zero pressure. The minimum conductivity is Cahill's estimate of what vibrations alone would carry in the same solid fully disordered, at high temperature, and isn't the crystal's.", "An elastically stable crystal can still have unstable vibrations.", "The values leave out spin–orbit coupling.", "The remaining notes are on the crystal's structure and ground state.", "The ground state's two gaps alone don't show whether spin–orbit coupling has inverted the bands.", "Without spin–orbit coupling, the gap in r²SCAN of a compound of Pb, Bi or Po can be far wider than the real one, as it is in PbTe and Bi₂Te₃."], "structure": {"cell": {"a": 6.198, "c": 12.408}, "sites": [["Mg", "4a", 0, 0, 0], ["Hf", "4b", 0, 0, 0.5], ["Ni", "8d", 0.2671, 0.25, 0.125], ["Bi", "8c", 0, 0, 0.2448]], "relaxed_in": "r²SCAN", "starting_structure": "a calculated one from the Open Quantum Materials Database"}, "values": {"bulk_modulus_GPa": 99.0, "shear_modulus_GPa": 57.7, "young_modulus_GPa": 145, "poisson_ratio": 0.26, "elastically_stable": true, "elastic_constants_GPa": {"C11": 183, "C12": 59.1, "C13": 56.3, "C33": 181, "C44": 56.1, "C66": 52.2}, "density_g_per_cm3": 10.3, "hydrostatic_bulk_modulus_GPa": 99.0, "bulk_modulus_bounds_GPa": [99.0, 99.0], "shear_modulus_bounds_GPa": [57.6, 57.9], "universal_anisotropy_index": 0.03, "bulk_over_shear_modulus": 1.71, "young_moduli_along_x_y_z_GPa": [155, 155, 155], "linear_compressibilities_along_x_y_z_per_TPa": [3.33, 3.33, 3.45], "longitudinal_sound_speed_km_per_s": 4.14, "transverse_sound_speed_km_per_s": 2.37, "mean_sound_speed_km_per_s": 2.63, "debye_temperature_K": 289, "minimum_lattice_thermal_conductivity_W_per_m_K": 0.67}, "ground_state": {"method": "r²SCAN", "program": "dft", "energy_above_hull_meV_per_atom": 0, "magnetic_order": "none"}, "run_times": {"this_property": ["r²SCAN relaxation in a fixed cell for the elastic constants, 4 runs (12 atoms, 11×11×11 k-mesh, 4 steps): 60 s to 2.1 min each on 16 vCPUs (AMD EPYC), summing to 6.1 min."]}}